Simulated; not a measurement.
{"formula": "ZnSnO3", "space_group": "R3c", "property": "shifts of the vibrations at Γ with pressure", "method": {"name": "harmonic modes at Γ, from force constants by perturbation theory in r²SCAN, in cells with 2% less and more volume, with the shape and atoms relaxed", "program": "Our DFT code, with our own scripts for the modes and their slopes", "known_error": "In our tests on 14 insulators without moments, half of 62 measured slopes, all under 10 cm⁻¹ per GPa, were met within 0.4, and nine in ten within 1.1."}, "notes": ["A Grüneisen parameter is −d ln ν/d ln V, and a slope is that times the frequency over the bulk modulus, both at zero pressure and 0 K.", "In our tests, two codes' Grüneisen parameters differed by up to 0.15 for lines above 170 cm⁻¹, and mostly by up to 0.4 for those from 90 to 150, and none under 90 was compared. For a line near 90 cm⁻¹ that pressure softens fast, they were −5.9 and −4.4.", "Polar modes are taken at their transverse frequencies.", "The values leave out spin–orbit coupling.", "The remaining notes are on the crystal's structure and ground state.", "The gap of an oxide of Zn, Cd, In or tetravalent Sn in r²SCAN is often half the real one."], "caution": "The crystal's structure or ground state is in some doubt; see the notes after the results.", "structure": {"cell": {"a": 5.27, "c": 14.02}, "sites": [["Zn", "6a", 0, 0, 0], ["Sn", "6a", 0, 0, 0.2179], ["O", "18b", 0.0358, 0.3569, 0.2876]], "relaxed_in": "r²SCAN", "starting_structure": "a calculated one from the Materials Project"}, "values": {"highest_mode_slope_cm-1_per_GPa": 5.3, "highest_mode_gruneisen_parameter": 1.45, "least_gruneisen_parameter_of_modes_from_50_cm-1": 0.56, "modes": [{"frequency_cm-1": 110, "symmetry": "A2", "allowed_in": "neither Raman nor infrared", "gruneisen_parameter": 3.5, "slope_cm-1_per_GPa": 2.0, "kinetic_energy_and_motion": "Zn 82%, Sn 17%"}, {"frequency_cm-1": 131, "symmetry": "A1", "allowed_in": "Raman and infrared", "gruneisen_parameter": 3.9, "slope_cm-1_per_GPa": 2.7, "kinetic_energy_and_motion": "Zn 70%, O 16%; stretches Zn–O"}, {"frequency_cm-1": 153, "symmetry": "E", "allowed_in": "Raman and infrared", "gruneisen_parameter": 2.0, "slope_cm-1_per_GPa": 1.6, "kinetic_energy_and_motion": "Zn 56%, O 39%; stretches Zn–O"}, {"frequency_cm-1": 195, "symmetry": "E", "allowed_in": "Raman and infrared", "gruneisen_parameter": 1.27, "slope_cm-1_per_GPa": 1.3, "kinetic_energy_and_motion": "Zn 61%, Sn 33%"}, {"frequency_cm-1": 223, "symmetry": "E", "allowed_in": "Raman and infrared", "gruneisen_parameter": 1.45, "slope_cm-1_per_GPa": 1.7, "kinetic_energy_and_motion": "O 45%, Sn 44%"}, {"frequency_cm-1": 238, "symmetry": "A1", "allowed_in": "Raman and infrared", "gruneisen_parameter": 0.74, "slope_cm-1_per_GPa": 0.9, "kinetic_energy_and_motion": "O 68%, Sn 30%"}, {"frequency_cm-1": 256, "symmetry": "E", "allowed_in": "Raman and infrared", "gruneisen_parameter": 0.56, "slope_cm-1_per_GPa": 0.7, "kinetic_energy_and_motion": "O 58%, Sn 32%"}, {"frequency_cm-1": 271, "symmetry": "A2", "allowed_in": "neither Raman nor infrared", "gruneisen_parameter": 0.85, "slope_cm-1_per_GPa": 1.2, "kinetic_energy_and_motion": "Sn 79%, Zn 17%"}, {"frequency_cm-1": 297, "symmetry": "E", "allowed_in": "Raman and infrared", "gruneisen_parameter": 1.49, "slope_cm-1_per_GPa": 2.3, "kinetic_energy_and_motion": "O 54%, Zn 24%, Sn 22%"}, {"frequency_cm-1": 400, "symmetry": "A2", "allowed_in": "neither Raman nor infrared", "gruneisen_parameter": 0.97, "slope_cm-1_per_GPa": 2.0, "kinetic_energy_and_motion": "O 96%"}, {"frequency_cm-1": 415, "symmetry": "E", "allowed_in": "Raman and infrared", "gruneisen_parameter": 1.65, "slope_cm-1_per_GPa": 3.5, "kinetic_energy_and_motion": "O 86%; stretches Zn–O and Sn–O"}, {"frequency_cm-1": 470, "symmetry": "A1", "allowed_in": "Raman and infrared", "gruneisen_parameter": 1.45, "slope_cm-1_per_GPa": 3.5, "kinetic_energy_and_motion": "O 100%; stretches Zn–O"}, {"frequency_cm-1": 483, "symmetry": "E", "allowed_in": "Raman and infrared", "gruneisen_parameter": 1.53, "slope_cm-1_per_GPa": 3.8, "kinetic_energy_and_motion": "O 97%; stretches Zn–O and Sn–O"}, {"frequency_cm-1": 526, "symmetry": "E", "allowed_in": "Raman and infrared", "gruneisen_parameter": 1.85, "slope_cm-1_per_GPa": 5.0, "kinetic_energy_and_motion": "O 97%; stretches Sn–O"}, {"frequency_cm-1": 536, "symmetry": "A2", "allowed_in": "neither Raman nor infrared", "gruneisen_parameter": 1.39, "slope_cm-1_per_GPa": 3.9, "kinetic_energy_and_motion": "O 99%; stretches Zn–O"}, {"frequency_cm-1": 591, "symmetry": "A1", "allowed_in": "Raman and infrared", "gruneisen_parameter": 1.71, "slope_cm-1_per_GPa": 5.2, "kinetic_energy_and_motion": "O 95%; stretches Sn–O"}, {"frequency_cm-1": 649, "symmetry": "E", "allowed_in": "Raman and infrared", "gruneisen_parameter": 1.65, "slope_cm-1_per_GPa": 5.6, "kinetic_energy_and_motion": "O 96%; stretches Sn–O"}, {"frequency_cm-1": 700, "symmetry": "A2", "allowed_in": "neither Raman nor infrared", "gruneisen_parameter": 1.45, "slope_cm-1_per_GPa": 5.3, "kinetic_energy_and_motion": "O 100%; stretches Sn–O"}], "bulk_modulus_GPa": 193, "percent_change_of_axes_for_1_percent_of_volume": {"a": 0.28, "c": 0.44}}, "ground_state": {"method": "r²SCAN", "program": "our DFT code", "energy_above_hull_meV_per_atom": 32, "magnetic_order": "none"}, "notes_on_the_results": {"notes": ["A separate calculation of its harmonic spectrum, by frozen waves, found no imaginary mode at its own wavevectors.", "The remaining notes are on the crystal's structure and ground state.", "Only estimates put some other structures of this formula higher, so one may still be lower. They rest partly on a stored DFT result in VASP's r²SCAN+rVV10, shifted by a fit to the scale of our DFT code's r²SCAN, and partly on a structure that a learned potential relaxed, and DFT didn't."]}, "run_times": {"this_property": ["Our DFT code, r²SCAN relaxation in a fixed cell, 5 runs (10 atoms, 7×7×7 k-mesh): from 6 s (2 steps) to 11 s (4 steps) on 16 vCPUs (AMD EPYC), summing to 42 s.", "Our DFT code, r²SCAN DFPT Γ-point phonons with their ground state, 3 runs (10 atoms, 5×5×5 k-mesh): 14 to 17 s each on 16 vCPUs (AMD EPYC), summing to 47 s.", "Together these used 24 vCPU-minutes."]}}